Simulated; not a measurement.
{"formula": "Si2ON2", "space_group": "Cmc2_1", "property": "a dopant's or impurity's charge states, levels and formation energy", "of": {"defect": "Zr on Si's site"}, "series": ["Guests on Si's site in Si2ON2 (Cmc2_1)", "Zr on Si's site in different crystals"], "results": {"r²SCAN": {"method": {"name": "r²SCAN supercell at one k-point, searched from several starting structures in PBEsol, corrected for its size, and set against HSE06's band edges, with the energies of the states that are stable or nearly so from a larger supercell of 160 atoms", "program": "VASP 6.6.1 for the supercells and the alignment of the band edges, and our DFT code for the host's permittivities, gap in HSE06 and competing phases, with our own scripts for the search, the relaxations and the size correction", "known_error": "As it's run here, against 33 measured levels of 4d and 5d metals on a site (21 in Si or Ge), this method was 0.18 eV off on average, or 14% of the gap (35% at worst), and mostly too high, where guessing mid-gap is 26% off. Any that it didn't find in the gap (5) count as at its edge. That passed our mark. The tests of the method as it's run here weren't blind: the calculation, and our rules for which values count, were refined after results on those cases had been seen, though nothing was fitted to them. Localised holes have come out as much as 0.8 eV too deep, which for Zn in Ga₂O₃ was 108% of the measured depth. Formation energies were checked only for 8 interstitial 3d metals in Si, and were 0.43 eV (16%) from measured ones on average, and mostly too low.", "formation_energies": "They are VASP's, all lowered by 0.05 eV, which is our DFT code's difference from it on single points at a charge of 0, each with its own elements. That is because VASP's PAW files here are lighter."}, "values": {"host_band_gap_in_HSE06_eV": 6.62, "stable_charges": [1, 0, -2], "transition_levels": [{"charges": "+1/0", "rests_on": "the carrier's orbital in the distorted cell without it, which avoids self-interaction", "above_valence_band_eV": 0.52, "below_conduction_band_eV": 6.09, "kind": "hole localised at the defect"}, {"charges": "0/-2", "above_valence_band_eV": 5.47, "below_conduction_band_eV": 1.14}], "formation_energy_with_fermi_level_at_valence_band_top_eV": {"+1": 1.95, "0": 2.48, "-1": 8.08, "-2": 13.43, "-3": 20.14, "-4": 27.39}, "formation_energy_with_fermi_level_in_mid_gap_eV": 2.48, "growth_for_these_energies": {"favours_the_defect": "most", "chemical_potentials_from_elements_at_0_K_eV": {"Zr": -1.95, "Si": -0.03}, "in_equilibrium_with": ["solid Si₃N₄ from the Materials Project", "solid ZrO₂ from the Materials Project"]}, "unpaired_electrons": {"+1": 1, "0": 0, "-2": 0}, "capture_of_a_carrier": {"charge_before": -2, "captures": "hole", "zero_phonon_line_eV": 5.34, "relaxation_energy_eV": 1.37, "mean_phonon_energy_meV": 72, "huang_rhys_factor": null, "classical_barrier_to_nonradiative_capture_eV": 2.88, "emission_peak_if_radiative_eV": 3.97, "emission_width_at_300_K_eV": 0.79}}, "bader_charges": {"method": "Bader's partition of r²SCAN's density in our DFT code, on VASP's structures and spins, in units of e. They are usually much smaller than formal charges.", "by_the_cell's_charge": {"0": {"guest": 2.46, "atom_that_it_replaces": 3.26, "nearest_neighbours": [{"element": "O", "count": 1, "mean_charge": -1.51, "in_the_perfect_crystal": -1.7}, {"element": "N", "count": 3, "mean_charge": -2.21, "in_the_perfect_crystal": -2.41}]}, "−2": {"guest": 2.16, "atom_that_it_replaces": 3.26, "nearest_neighbours": [{"element": "O", "count": 1, "mean_charge": -1.41, "in_the_perfect_crystal": -1.7}, {"element": "N", "count": 3, "mean_charge": -2.28, "in_the_perfect_crystal": -2.41}]}}}, "second_code": {"method": "Our DFT code repeated the stable states in r²SCAN as single points on VASP's structures and spins, with its own PAW files and its own energies of the elements. It then searched each for a lower electronic state, with the spin free and the atoms held. The structures, the band edges, any change in a larger supercell and any hydrogen-like estimate are taken from the first calculation, so those aren't checked. For a localised carrier only the closed shell at its structure was repeated, since its energy is taken from that.", "levels_above_valence_band": {"(+1/0)": {"VASP_eV": 0.52, "dft_eV": 0.52, "difference_as_percent_of_the_gap": -0.1}, "(0/−2)": {"VASP_eV": 5.47, "dft_eV": 5.48, "difference_as_percent_of_the_gap": 0.1}}, "formation_energy_from_the_elements_in_mid_gap": {"VASP_eV": 0.61, "dft_eV": 0.56, "difference_as_percent": -8.1}, "search_by_charge": {"0": "It found no state more than 0.05 eV lower.", "−2": "It found no state more than 0.05 eV lower."}}, "g0w0": {"method": "Our DFT code ran G₀W₀ from r²SCAN, without spin–orbit coupling, on the host's own cell, with a k-mesh of 3×3×3, and on the defect's closed shells, with the supercell's 80 sites and one k-point. A closed shell's quasiparticle gives the level with the atoms held, and our own code corrects that for the cell's size, taking its charge as a point. VASP's energy of the relaxation that follows is added where an electron leaves, and subtracted where one arrives. A level that takes several electrons at once is the mean of its steps. These levels weren't converged in the cell's size or checked against measurements, and a d or f level can depend strongly on the functional from which G₀W₀ starts.", "host's_gap_eV": 7.62, "levels": {"(0/−2)": {"r²SCAN's_level_as_percent_of_HSE06's_gap": 83, "G₀W₀'s_level_above_its_valence_band_eV": 6.0, "as_percent_of_its_gap": 79, "steps": [{"from_charge": 0, "to_charge": -1, "G₀W₀'s_level_with_the_atoms_held_eV": 6.99, "r²SCAN's_relaxation_energy_eV": 0.88, "change_in_a_larger_supercell_eV": -0.03}, {"from_charge": -2, "to_charge": -1, "G₀W₀'s_level_with_the_atoms_held_eV": 4.58, "r²SCAN's_relaxation_energy_eV": 1.37, "change_in_a_larger_supercell_eV": -0.04}]}}}}, "HSE06": {"method": {"name": "HSE06 supercell at one k-point, with the atoms relaxed from where r²SCAN left them after a search in PBEsol, and corrected for its size, with r²SCAN's changes of energy in a larger supercell of 160 atoms", "program": "Our DFT code, after the semilocal runs in VASP 6.6.1, with our own scripts for the search, the relaxations and the size correction", "known_error": "As it's run here, against 33 measured levels of 4d and 5d metals on a site (21 in Si or Ge), this method was 0.12 eV off on average, or 10% of the gap (32% at worst), and mostly too high, where guessing mid-gap is 26% off. Any that it didn't find in the gap (6) count as at its edge. That passed our mark. The tests of the method as it's run here weren't blind: the calculation, and our rules for which values count, were refined after results on those cases had been seen, though nothing was fitted to them. It usually binds a localised hole less deeply than the study in r²SCAN does."}, "values": {"stable_charges": null, "transition_levels": null}}, "DD-RSH-CAM": {"method": {"name": "DD-RSH-CAM supercell at one k-point, with the atoms relaxed from where r²SCAN left them after a search in PBEsol, and corrected for its size, with r²SCAN's changes of energy in a larger supercell of 160 atoms", "program": "Our DFT code, after the semilocal runs in VASP 6.6.1, with our own scripts for the search, the relaxations and the size correction", "known_error": "As it's run here, against 31 measured levels of 4d and 5d metals on a site (21 in Si or Ge), this method was 0.17 eV off on average, or 13% of the gap (32% at worst), and mostly too high, where guessing mid-gap is 25% off. Any that it didn't find in the gap (6) count as at its edge. That passed our mark. It gave no value for 2 more. The tests of the method as it's run here weren't blind: the calculation, and our rules for which values count, were refined after results on those cases had been seen, though nothing was fitted to them. Localised holes have come out over 1 eV too deep, which for Li in MgO is over 150% of the measured depth."}, "values": {"host_band_gap_eV": 8.13, "stable_charges": [1, 0, -1, -2, -3], "transition_levels": [{"charges": "+1/0", "above_valence_band_eV": 0.93, "below_conduction_band_eV": 7.2}, {"charges": "0/-1", "above_valence_band_eV": 6.62, "below_conduction_band_eV": 1.51}, {"charges": "-1/-2", "above_valence_band_eV": 6.65, "below_conduction_band_eV": 1.48}, {"charges": "-2/-3", "above_valence_band_eV": 7.64, "below_conduction_band_eV": 0.49}], "capture_of_a_carrier": {"charge_before": -1, "captures": "hole", "zero_phonon_line_eV": 6.62, "relaxation_energy_eV": 1.1, "mean_phonon_energy_meV": 89, "huang_rhys_factor": 12.4, "classical_barrier_to_nonradiative_capture_eV": 6.93, "emission_peak_if_radiative_eV": 5.52, "emission_width_at_300_K_eV": 0.76}}}}, "agreement": "The functionals r²SCAN and DD-RSH-CAM agree that this defect can turn positive (a donor level) or negative (an acceptor level), but not on its charges: in r²SCAN it is stable at a charge of +1, 0 and −2; in DD-RSH-CAM at +1, 0, −1, −2 and −3. A level counts here however deep it is, and needn't dope the crystal. The defect has no settled list of charges in HSE06. The one level that can be compared is (+1/0): r²SCAN and DD-RSH-CAM put it 8% and 11% of the way up their gaps, and differ by 3% of the gap. Levels that aren't settled in HSE06 are left out of this comparison, and may differ more. These results aren't independent: the hybrids start from r²SCAN's structures and spins, or from each other's, and try no other charge, and r²SCAN takes HSE06's band edges.", "formation_energy_from_the_elements_in_mid_gap": {"about": "The guest comes from its element at 0 K, and any atom that it replaces returns to its own, so no compound limits their chemical potentials. The Fermi level is in the middle of HSE06's gap, and each method has its own lowest charge there. The elements have r²SCAN's structures and magnetic orders in each method, but for weak moments and moves worth under 0.05 eV, and any change that r²SCAN found in a larger supercell is added in each. Unless it's noted otherwise, the r²SCAN and rev-vdW-DF2 values are VASP's, shifted by our DFT code's difference from it on single points in r²SCAN. The HSE06 value comes from the same code and supercells as its levels, with no dispersion forces. The rev-vdW-DF2 value comes from single points in VASP on r²SCAN's structures and spins, at each charge within 0.5 eV of the lowest in r²SCAN. HSE06's and rev-vdW-DF2's formation energies haven't been checked against measurements.", "r²SCAN": {"program": "VASP, shifted towards our DFT code", "charge": 0, "energy_eV": 0.56}, "HSE06": {"no_value": "It isn't settled in this method."}, "rev-vdW-DF2": {"program": "VASP, shifted towards our DFT code", "charge": 0, "energy_eV": 0.58}, "agreement": {"on_the_sign": "they agree", "spread_eV": 0.02, "spread_as_percent_of_the_mean_size": 4}}, "explaining_quantities": {"about": "These are for the first supercell, and the charges that came out stable, except those whose energy is only an estimate. Each functional relaxes from the last one's structure, and stops once it's predicted to gain under 8 meV more (16 in r²SCAN, after its first step), so distances may be a few hundredths of an Å off its own minimum, or still the last one's. One k-point can split bonds that should be equal, by as much as 6% for a soft centre in a narrow gap, and so a splitting of that size doesn't show a real distortion. A guest's move off its site may be false too. Orbitals are Kohn–Sham ones at the supercell's one k-point, which misses the band edges, and count from that functional's own valence-band top with no correction for the cell's charge, so they aren't transition levels. The nearest atoms needn't all be bonded.", "host_band_edges_on_r²SCAN's_structure_with_the_mean_potentials_aligned": {"r²SCAN": {"valence_band_top_eV": 0.0, "conduction_band_bottom_eV": 5.63}, "HSE06": {"valence_band_top_eV": -0.72, "conduction_band_bottom_eV": 5.9}}, "host_static_permittivity_in_r²SCAN_principal_values": [5.4, 6.1, 6.5], "r²SCAN": {"moments_and_shares": "within VASP's atomic spheres", "nearest_atoms_of_the_replaced_atom_Å": {"O": [1.62], "N": [1.72, 1.72, 1.73]}, "by_charge": {"+1": {"nearest_atoms_Å": {"O": [1.99], "N": [1.99, 2.0, 2.03]}, "guest_off_its_site_Å": 0.29, "largest_move_of_a_host_atom_Å": 0.69, "percent_of_the_trapped_carrier_on_the_guest": 4}, "0": {"nearest_atoms_Å": {"O": [1.94], "N": [2.0, 2.02, 2.04]}, "guest_off_its_site_Å": 0.23, "largest_move_of_a_host_atom_Å": 0.58, "the_cell's_moment_μB": 0, "highest_filled_orbital": {"eV": -0.12, "percent_on_the_guest": 1}, "lowest_empty_orbital": {"eV": 4.78, "percent_on_the_guest": 81}}, "-2": {"nearest_atoms_Å": {"O": [1.96], "N": [2.06, 2.09, 2.22]}, "guest_off_its_site_Å": 0.57, "largest_move_of_a_host_atom_Å": 1.45, "the_cell's_moment_μB": 0, "highest_filled_orbital": {"eV": 3.09, "percent_on_the_guest": 34}, "lowest_empty_orbital": {"eV": 5.16, "percent_on_the_guest": 71}}}}, "HSE06": {"moments_and_shares": "Hirshfeld's and Voronoi's, in our DFT code", "nearest_atoms_of_the_replaced_atom_Å": {"O": [1.62], "N": [1.72, 1.72, 1.73]}, "by_charge": {"0": {"is_settled": false, "nearest_atoms_Å": {"O": [1.92], "N": [1.99, 2.0, 2.02]}, "guest_off_its_site_Å": 0.22, "largest_move_of_a_host_atom_Å": 0.55, "the_cell's_moment_μB": 0, "highest_filled_orbital": {"eV": -0.14, "percent_on_the_guest": 0}, "lowest_empty_orbital": {"eV": 5.88, "percent_on_the_guest": 54}}, "-2": {"is_settled": false, "nearest_atoms_Å": {"O": [1.93], "N": [2.05, 2.06, 2.21]}, "guest_off_its_site_Å": 0.55, "largest_move_of_a_host_atom_Å": 1.41, "the_cell's_moment_μB": 0, "highest_filled_orbital": {"eV": 3.44, "percent_on_the_guest": 24}, "lowest_empty_orbital": {"eV": 6.22, "percent_on_the_guest": 42}}, "-3": {"is_settled": false, "nearest_atoms_Å": {"O": [2.03], "N": [2.1, 2.13, 2.17]}, "guest_off_its_site_Å": 0.49, "largest_move_of_a_host_atom_Å": 1.87, "the_cell's_moment_μB": 1, "moment_on_the_guest_μB": 0.54, "highest_filled_orbital": {"eV": 4.71, "percent_on_the_guest": 46}, "lowest_empty_orbital": {"eV": 6.64, "percent_on_the_guest": 42}}}}, "DD-RSH-CAM": {"moments_and_shares": "Hirshfeld's and Voronoi's, in our DFT code", "nearest_atoms_of_the_replaced_atom_Å": {"O": [1.61], "N": [1.72, 1.72, 1.73]}, "by_charge": {"+1": {"nearest_atoms_Å": {"O": [1.96], "N": [1.98, 1.99, 2.02]}, "guest_off_its_site_Å": 0.27, "largest_move_of_a_host_atom_Å": 0.67, "the_cell's_moment_μB": 1, "moment_on_the_guest_μB": 0.01, "highest_filled_orbital": {"eV": -0.11, "percent_on_the_guest": 1}, "lowest_empty_orbital": {"eV": 3.36, "percent_on_the_guest": 2}}, "0": {"nearest_atoms_Å": {"O": [1.9], "N": [1.99, 1.99, 2.02]}, "guest_off_its_site_Å": 0.21, "largest_move_of_a_host_atom_Å": 0.54, "the_cell's_moment_μB": 0, "highest_filled_orbital": {"eV": -0.15, "percent_on_the_guest": 1}, "lowest_empty_orbital": {"eV": 7.69, "percent_on_the_guest": 52}}, "-1": {"nearest_atoms_Å": {"O": [1.93], "N": [2.06, 2.1, 2.1]}, "guest_off_its_site_Å": 0.35, "largest_move_of_a_host_atom_Å": 0.82, "the_cell's_moment_μB": 1, "moment_on_the_guest_μB": 0.69, "highest_filled_orbital": {"eV": 4.86, "percent_on_the_guest": 62}, "lowest_empty_orbital": {"eV": 8.47, "percent_on_the_guest": 20}}, "-2": {"nearest_atoms_Å": {"O": [1.92], "N": [2.04, 2.05, 2.22]}, "guest_off_its_site_Å": 0.55, "largest_move_of_a_host_atom_Å": 1.43, "the_cell's_moment_μB": 0, "highest_filled_orbital": {"eV": 3.79, "percent_on_the_guest": 24}, "lowest_empty_orbital": {"eV": 7.92, "percent_on_the_guest": 40}}, "-3": {"nearest_atoms_Å": {"O": [2.02], "N": [2.11, 2.13, 2.17]}, "guest_off_its_site_Å": 0.49, "largest_move_of_a_host_atom_Å": 1.91, "the_cell's_moment_μB": 1, "moment_on_the_guest_μB": 0.57, "highest_filled_orbital": {"eV": 5.01, "percent_on_the_guest": 50}, "lowest_empty_orbital": {"eV": 8.37, "percent_on_the_guest": 38}}}}}, "structure": {"host": {"relaxed_in": "r²SCAN", "relaxed_by": "our DFT code", "cell": {"a": 8.885, "b": 5.501, "c": 4.856}, "sites": [["Si", "8b", 0.1768, 0.1507, 0], ["O", "4a", 0, 0.2111, 0.0515], ["N", "8b", 0.2182, 0.1241, 0.6551]], "starting_structure": "a measured one from the Crystallography Open Database"}, "defect_in_r²SCAN": {"supercell_vectors_Å": [[8.885, -5.501, 0.0], [-8.885, -5.501, 0.0], [0.0, -5.501, -9.712]], "the_16_nearest_atoms_from_the_guest_by_charge_Å": {"+1": [["O", -1.83, 0.59, 0.49], ["N", 0.65, -0.37, -1.85], ["N", 1.4, 1.14, 0.85], ["N", 0.45, -1.81, 0.8], ["N", 1.11, 2.34, -1.62], ["Si", 1.58, 0.89, -2.47], ["Si", 1.61, 2.61, 0.02], ["Si", 0.2, -1.87, 2.47], ["Si", 0.21, -1.88, -2.47], ["Si", 1.61, 0.91, 2.51], ["Si", -3.17, -0.19, 0.04], ["O", -1.36, -2.05, -2.09], ["N", 0.61, -0.34, 3.18], ["Si", 1.41, -2.98, 0.01], ["N", 1.07, -3.14, -1.67], ["O", -1.38, -2.14, 2.79]], "0": [["O", -1.81, 0.58, 0.43], ["N", 0.64, -0.36, -1.86], ["N", 1.4, 1.18, 0.87], ["N", 0.38, -1.83, 0.82], ["Si", 1.54, 0.92, -2.47], ["N", 1.05, 2.37, -1.62], ["Si", 1.57, 2.65, 0.03], ["Si", 0.16, -1.86, -2.46], ["Si", 0.13, -1.84, 2.49], ["Si", 1.57, 0.94, 2.52], ["O", -1.41, -2.01, -2.09], ["Si", -3.24, -0.07, 0.09], ["N", 0.56, -0.31, 3.19], ["Si", 1.38, -2.95, 0.02], ["N", 1.0, -3.12, -1.66], ["O", -1.44, -2.08, 2.82]], "-2": [["O", -1.48, 1.24, -0.33], ["N", 0.84, -0.5, -1.82], ["N", 1.56, 1.04, 0.93], ["N", 0.74, -1.92, 0.85], ["Si", -2.5, -0.17, 0.18], ["N", 1.33, 2.24, -1.58], ["Si", 1.79, 2.47, 0.09], ["Si", 1.77, 0.76, -2.39], ["Si", 0.47, -2.02, -2.39], ["Si", 0.41, -1.98, 2.48], ["Si", 1.81, 0.78, 2.55], ["O", -1.1, -2.33, -2.11], ["N", 0.83, -0.46, 3.26], ["N", -3.08, -0.49, -1.53], ["Si", 1.71, -3.05, 0.1], ["N", -3.15, -1.81, 0.91]]}}}, "notes": {"on all the methods": ["Charges from +2 to −4 were calculated, in a supercell of 80 atoms whose images lie 10.4 Å apart. There, at one mean-value k-point, away from Γ, VASP relaxed 97 defect structures with PBEsol, and then, with r²SCAN, the best at each charge that the defect held. A relaxation stops, often at its first step in the second functional, once it is predicted to gain under 4 meV more in the first or 8 meV in the second (16 after its first step), and that gain is counted. One that runs out of steps may have up to 50 meV left. The size correction (after Kumagai and Oba) uses a static permittivity of 5.4 to 6.5 by axis. Of the structures in PBEsol, 40 began from random distortions, at charges of 0, −1, −2 and −3. Where PBEsol left other forms near the best there, the lowest few were relaxed in r²SCAN too. Last, ten in PBEsol began from the best structure of a nearby charge. That stage found no clearly lower state that is counted.", "An electron that might trap itself beside it wasn't sought.", "Every value leaves out spin–orbit coupling, which in r²SCAN hardly changes the host's gap.", "The host was relaxed with its symmetry kept. On a coarser k-mesh that both codes took, VASP's gap with the supercell's PAW files differs from our DFT code's in HSE06 by +0.005 eV (+0.1%), and in DD-RSH-CAM by +0.015 eV (+0.2%).", "DD-RSH-CAM's share of exact exchange comes from the electronic permittivity in r²SCAN, and wasn't made self-consistent. Fitted to the screening in the random-phase approximation on r²SCAN's bands, its inverse range is 1.41 Å⁻¹.", "The search can still miss a lower structure. In 91 settled defects of a random sample, twelve further random starting structures at each charge that they held lowered the least energy at some Fermi level by over 0.1 eV in 11, in r²SCAN's first supercell. The median of those falls was 0.4 eV (17% of the gap), and the largest 1.9 eV. Counting unstable charges too, 27 of 424 states fell by over 0.1 eV. This record's values include no such further random structures.", "To scale any error here, 0.1 eV is 1.5% of this crystal's gap in HSE06. The tests and other runs of ours that the methods' notes cite mostly used earlier builds of the programs."], "on r²SCAN": ["Aligned by the mean electrostatic potential, HSE06's valence-band top lies 0.72 eV below r²SCAN's, and its conduction-band bottom 0.27 eV above r²SCAN's, whose gap is 5.63 eV with the supercell's settings. Unless it is said below, a deep level stays put while those edges move, so its depth changes by that edge's shift.", "With r²SCAN, VASP also relaxed the states that are stable or nearly so in a larger supercell, of 160 atoms whose images lie 13.2 Å apart, and corrected them likewise. That changed their energies by −0.04 eV at +1 with the hole trapped, −0.08 eV at 0, −0.10 eV at −1, −0.14 eV at −2 and −0.09 eV at −3. The results include those changes, while the structures and the relaxation that follows a capture are the first cell's. Any other charge takes the change of the nearest one that was repeated without a trapped carrier. Counting from the valence-band top, the first cell alone gave (+1/0) at 0.56 eV; (0/−2) at 5.50 eV.", "At the level (+1/0) the hole is localised on a single N (one with 3 Si neighbours). Its energy is taken from the orbital that it empties, in the distorted cell with that orbital filled, since r²SCAN would spread it out, and moves with the valence-band top from r²SCAN to HSE06. The level (0/−2) takes more than one electron at once (negative U), and there the charge −1 lies 0.13 eV higher.", "At a charge of 0, it has 1 O at 1.94 Å and 3 N at 2.00 to 2.04 Å, where Si had 1 O at 1.62 Å and 3 N at 1.72 Å. At a charge of −2, it has 1 O at 1.96 Å and 3 N at 2.06 to 2.22 Å, where Si had 1 O at 1.62 Å and 3 N at 1.72 Å, and lies 0.6 Å off the site, and one O atom has moved 1.5 Å away from the defect's site. At a charge of +1 the defect has the localised hole. 65% of its orbital is on one N, with 14% on one O nearby. The N's 3 bonds to Si, of 1.72 Å, lengthen by 0.06 Å.", "At a charge of −4 it or the atoms near it can rearrange, but the best such structure that was found misses being stable by 0.73 eV where it comes nearest: it has 1 O at 2.03 Å and 3 N at 2.19 to 2.42 Å, where Si had 1 O at 1.62 Å and 3 N at 1.72 Å, and lies 0.6 Å off the site, and one N atom has moved 1.9 Å away from the defect's site.", "At a charge of −2 the defect can capture a hole from the valence-band top, which frees 5.34 eV. The atoms then move, by 5.8 amu^½ Å in mass-weighted distance, and give 1.37 eV to phonons, so the emission peaks at 3.97 eV. Of that relaxation, 0.23 eV is the correction for the cell's size, mostly for the ions' polarisation beyond it. The motion and its forces are only those within the cell. By the forces that set off that motion, the phonons' mean energy is 72 meV. That makes the band 0.74 eV wide at half its height in the cold, and 0.79 eV at 300 K. The two states' parabolas cross 2.9 eV up, which is the classical barrier to capture without light. Any error in HSE06's gap passes into these energies. This capture is at the level (−1/−2), 5.34 eV above the valence-band top and 1.27 eV below the conduction-band bottom. That isn't among the levels above, since the state at a charge of −1 misses being stable by 0.13 eV where it comes nearest. In that state, with one unpaired electron and 86% of the atoms' spin on one Zr, it has 1 O at 1.97 Å and 3 N at 2.09 to 2.12 Å, where Si had 1 O at 1.62 Å and 3 N at 1.72 Å, and lies 0.4 Å off the site, and one O atom has moved 0.9 Å away from the defect's site. Stiff modes rule the phonons' mean energy, and far softer ones the atoms' motion, so that Huang–Rhys factor can't be trusted. This isn't the light of a transition within Zr's own d or f shells, which wasn't calculated. The hole is taken from its band's edge, though by this method it first traps itself in this crystal, by 0.26 eV, which would lower the zero-phonon line by as much. In our tests of an earlier version of this method in GaN, emission peaks were 0.15 to 0.9 eV too low, or 4 to 26% of its gap.", "Where Zr has a partly filled d or f shell, its levels are less sure, since r²SCAN misplaces such a shell.", "By this method a hole also traps itself in the perfect crystal, by 0.26 eV, so no more than the rest of its depth binds it to the defect.", "With the Fermi level at the valence-band top, the formation energy is 3.98 eV at a charge of +2. By these runs that charge is never stable, and in a larger cell the defect may not keep it.", "N₂ and O₂ are taken as no richer than at 1000 K and 1 bar, and all else is at 0 K.", "The supercell's shape and volume were held, and the strain around this Zr reaches its images, so the formation energies may be too high or too low.", "The size correction reaches 3.8 eV in the first supercell, so the energy at a charge of −3 and −4 is less sure. HSE06 often makes so wide a gap too narrow, by a few tenths of an eV or, in the widest, by over 2 eV, so levels may lie further from one edge or both than is given, and one just inside the true gap may be missed. The edges' error also passes into the formation energies of charged states, and of those with a shallow or localised carrier.", "The chemical potentials rest on energies at 0 K in r²SCAN, by our DFT code, of the elements, the host and any competing phases, each relaxed within its symmetry and searched for lower magnetic states in small cells. Those phases were picked from lists of known and predicted crystals by earlier calculations and learned potentials' estimates, so one may have been missed. Unmeasured cells that seem to be only the host with a little of the guest weren't counted.", "The formation energy depends only on the difference between the two chemical potentials, and other pairs may give the same.", "Only the nearest neighbours are listed, so longer bonds may be left out."], "on HSE06": ["Our DFT code then relaxed the perfect cell and eight of the defect's structures in HSE06, on the same lattice. The perfect cell's atoms hardly moved. The valence-band top and the gap of 6.60 eV are HSE06's by our DFT code for the crystal's own cell, whose atoms were relaxed likewise, but on a k-mesh and with its symmetry kept. That narrowed the gap by 0.02 eV.", "At each structure's end our DFT code searched for a lower electronic state, with the net spin free. The atoms were held in that search, so it can miss a state that is lower only once they have moved. For the states that count it found none more than 0.03 eV lower.", "With r²SCAN, VASP also relaxed the states that are stable or nearly so in a larger supercell, of 160 atoms whose images lie 13.2 Å apart, and corrected them likewise. That changed their energies by −0.04 eV at +1, −0.08 eV at 0, −0.10 eV at −1, −0.14 eV at −2 and −0.09 eV at −3. HSE06 wasn't run in that cell, and its energies at those charges are given the same changes. Any other charge takes the change of the nearest one that was repeated without a trapped carrier. Where its own hole is spread and not trapped, that state takes the change of the one without it.", "Its levels in HSE06 aren't settled, since the study in r²SCAN, with self-interaction taken out, traps a hole on it, and the hybrid binds it less than that study does, and by under 0.6 eV if at all, starting from a structure from that study.", "Counting from the valence-band top, the study from r²SCAN's energies, in HSE06's gap of 6.62 eV on r²SCAN's structure, has (+1/0) at 0.52 eV; (0/−2) at 5.47 eV. That study's energy at a charge of +1 isn't plain r²SCAN's, whose self-interaction tends to spread a carrier. The trapped hole's energy is taken from its orbital, as calculated in the same structure without that carrier.", "These further numbers aren't settled. By HSE06's own states, at +2, +1, 0, −1, −2, −3 and −4, (+1/0) lies 0.10 eV inside the valence band, (0/−2) lies 1.14 eV below the conduction-band bottom and (−2/−3) lies 0.01 eV below the conduction-band bottom."], "on DD-RSH-CAM": ["Our DFT code then relaxed the perfect cell and eight of the defect's structures in DD-RSH-CAM, on the same lattice. The perfect cell's atoms moved by up to 0.09 Å, which gained 0.27 eV, and the defect's structures were given the same moves beforehand. The valence-band top and the gap of 8.13 eV are DD-RSH-CAM's by our DFT code for the crystal's own cell, whose atoms were relaxed likewise, but on a k-mesh and with its symmetry kept. That narrowed the gap by 0.09 eV. DD-RSH-CAM's share of exact exchange falls from 100% at short range to 31% at long range, which is the inverse of the crystal's electronic permittivity, and is half way between at 0.3 Å.", "At each structure's end our DFT code searched for a lower electronic state, with the net spin free. The atoms were held in that search, so it can miss a state that is lower only once they have moved. For the states that count it found none more than 0.03 eV lower.", "With r²SCAN, VASP also relaxed the states that are stable or nearly so in a larger supercell, of 160 atoms whose images lie 13.2 Å apart, and corrected them likewise. That changed their energies by −0.04 eV at +1, −0.08 eV at 0, −0.10 eV at −1, −0.14 eV at −2 and −0.09 eV at −3. DD-RSH-CAM wasn't run in that cell, and its energies at those charges are given the same changes. Any other charge takes the change of the nearest one that was repeated without a trapped carrier. Where its own hole is spread and not trapped, that state takes the change of the one without it.", "As the Fermi level rises through the gap, the defect's charge goes from +1 to 0, then −1, then −2, then −3. (+1/0) lies 0.93 eV above the valence-band top and 7.20 eV below the conduction-band bottom. (0/−1) lies 6.62 eV above the valence-band top and 1.51 eV below the conduction-band bottom. (−1/−2) lies 6.65 eV above the valence-band top and 1.48 eV below the conduction-band bottom. (−2/−3) lies 7.64 eV above the valence-band top and 0.49 eV below the conduction-band bottom.", "Counting from the valence-band top, the study from r²SCAN's energies, in HSE06's gap of 6.6 eV, has (+1/0) at 0.52 eV; (0/−2) at 5.47 eV. That puts (+1/0) 6.09 eV and (0/−2) 1.14 eV below HSE06's conduction-band bottom. That study's energy at a charge of +1 isn't plain r²SCAN's, whose self-interaction tends to spread a carrier. The trapped hole's energy is taken from its orbital, as calculated in the same structure without that carrier.", "At a charge of 0, it has 1 O at 1.90 Å and 3 N at 1.99 to 2.02 Å, where Si had 1 O at 1.61 Å and 3 N at 1.72 Å. At a charge of +1, with one unpaired electron and 73% of the atoms' spin on one N, it has 1 O at 1.96 Å and 3 N at 1.98 to 2.02 Å, where Si had 1 O at 1.61 Å and 3 N at 1.72 Å, and lies 0.3 Å off the site. At a charge of −1, with one unpaired electron and 70% of the atoms' spin on one Zr, it has 1 O at 1.93 Å and 3 N at 2.06 to 2.10 Å, where Si had 1 O at 1.61 Å and 3 N at 1.72 Å, and lies 0.3 Å off the site, and one O atom has moved 0.8 Å away from the defect's site. At a charge of −2, it has 1 O at 1.92 Å and 3 N at 2.04 to 2.22 Å, where Si had 1 O at 1.61 Å and 3 N at 1.72 Å, and lies 0.5 Å off the site, and one O atom has moved 1.4 Å off its site. At a charge of −3, with one unpaired electron and 58% of the atoms' spin on one Zr, it has 1 O at 2.02 Å and 3 N at 2.11 to 2.17 Å, where Si had 1 O at 1.61 Å and 3 N at 1.72 Å, and lies 0.5 Å off the site, and one N atom has moved 1.9 Å off its site.", "At a charge of −4 it can rearrange, but the best such structure that was found misses being stable by 0.29 eV where it comes nearest: it has 1 O at 2.00 Å and 3 N at 2.17 to 2.42 Å, where Si had 1 O at 1.61 Å and 3 N at 1.72 Å, and lies 0.6 Å off the site, and one N atom has moved 1.9 Å away from the defect's site.", "The defect's own relaxation in DD-RSH-CAM gained 0.15 eV at +2, 0.04 eV at +1, 0.04 eV at 0, 0.09 eV at −1, 0.04 eV at −2, 0.10 eV at −3 and 0.14 eV at −4. With self-interaction taken out, the study in r²SCAN traps a hole 0.52 eV from the valence-band top, at a charge of +1. Methods can differ by half an eV or more on such a carrier, even on one structure.", "At a charge of −1 the defect can capture a hole from the valence-band top, which frees 6.62 eV. The atoms then move, by 2.9 amu^½ Å in mass-weighted distance, and give 1.10 eV to phonons, so the emission peaks at 5.52 eV. Of that relaxation, 0.30 eV is the correction for the cell's size, mostly for the ions' polarisation beyond it. The motion and its forces are only those within the cell. By the forces that set off that motion, the phonons' mean energy is 89 meV, and so the Huang–Rhys factor is 12. That makes the band 0.74 eV wide at half its height in the cold, and 0.76 eV at 300 K. The two states' parabolas cross 6.9 eV up, which is the classical barrier to capture without light. Any error in DD-RSH-CAM's gap passes into these energies. Stiff modes rule the phonons' mean energy, so the Huang–Rhys factor is a lower bound. This isn't the light of a transition within Zr's own d or f shells, which wasn't calculated. This hybrid's light, as it's calculated here, wasn't checked against measurement.", "Where Zr has a partly filled d or f shell, its levels are less sure, since its starting structures and spins come from semilocal functionals, and a hybrid too can misplace such a shell.", "The charge −1 is stable by only 0.02 eV, which is within this method's error, so it may not be stable at all. In the study in r²SCAN, the last electron at a charge of −3 is bound hardly more deeply, if at all, than one that traps itself in the perfect crystal, which gains perhaps 0.17 eV with its self-interaction avoided. So it may belong or pass to the host, and that charge may not be stable. In our tests on oxides of Zn, Cd or main-group metals, DD-RSH-CAM's gap was usually wider than the measured one, in nine of them by 0.7 eV on average. So this gap may be too wide, and levels may lie nearer one edge or both than is given.", "The search can miss holes that are trapped on separate anions, and the hybrid was given a further start for them only where its notes say so, on one choice of atoms. So a state with several holes may lie lower than any here, by some tenths of an eV or more, which would move or add levels on the valence band's side.", "Only the nearest neighbours are listed, so longer bonds may be left out."]}, "run_times": ["HSE06 single point, with a search for lower states, in our DFT code (80 atoms): 199 s on 8 vCPUs (AMD EPYC).", "HSE06 relaxation, with a search for lower states, in our DFT code, 7 runs (80 atoms): 94 to 1,113 s each on 8 vCPUs (AMD EPYC, Intel Xeon).", "HSE06 band edges of the host in our DFT code (10 atoms): 11 s on 16 vCPUs (AMD EPYC).", "HSE06 relaxation of the host's own cell in our DFT code (10 atoms): 100 s on 8 vCPUs (Intel Xeon).", "HSE06 band edges of the host in our DFT code (10 atoms): 27 s on 8 vCPUs (Intel Xeon).", "HSE06 relaxation, with a search for lower states, in our DFT code, 2 runs (80 atoms): 12 to 26 s each on one H200.", "DD-RSH-CAM single point, with a search for lower states, in our DFT code, 2 runs (80 atoms): 254 to 309 s each on 8 vCPUs (AMD EPYC, Intel Xeon).", "DD-RSH-CAM relaxation, with a search for lower states, in our DFT code, 3 runs (80 atoms): 207 to 648 s each on 8 vCPUs (AMD EPYC).", "DD-RSH-CAM band edges of the host in our DFT code (10 atoms): 16 s on 16 vCPUs (AMD EPYC).", "DD-RSH-CAM relaxation of the host's own cell in our DFT code (10 atoms): 52 s on 8 vCPUs (AMD EPYC).", "DD-RSH-CAM band edges of the host in our DFT code (10 atoms): 79 s on 8 vCPUs (Intel Xeon).", "DD-RSH-CAM relaxation, with a search for lower states, in our DFT code, 6 runs (80 atoms): 21 to 40 s each on one H200.", "r²SCAN single point, with a search for lower states, in our DFT code, 4 runs (80 atoms): 36 to 54 s each on 8 vCPUs (AMD EPYC).", "r²SCAN single point of a reference in our DFT code, 2 runs (2 atoms): 3 to 8 s each on 8 vCPUs (AMD EPYC).", "G₀W₀ of the host in our DFT code (10 atoms): 10 s on 16 vCPUs (AMD EPYC).", "G₀W₀ of a doped supercell in our DFT code, 2 runs (80 atoms): 37 to 112 s each on 16 vCPUs (AMD EPYC, Intel Xeon)."]}